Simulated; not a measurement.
{"formula": "NaLi2(CO3)2", "space_group": "P-1", "property": "magnetic ground state among collinear orders", "method": {"name": "r²SCAN", "program": "dft", "known_error": "On oxides and halides that come out as metals without a U in our tests, it told rightly whether a magnet has a net moment or is an antiferromagnet in 25 of 44, and gave moments to 32 of 38 that have no magnetic order. Its competing phases and elements may have used any of our builds. Put on one zero, their energies agreed within 0.13 meV per atom in nine of ten, but about one magnetic run in fifty ended in another state."}, "notes": ["The moments are spins alone, and a site's is that within a sphere whose radius is about 0.4 of its atom's shortest bond.", "A label such as O1 counts that element's sites, in the structure's order.", "r²SCAN can give a metal moments that are too large, or that the real one lacks, and can choose the wrong order."], "caution": "Some of these results are doubtful; see the notes after them.", "structure": {"cell": {"a": 4.875, "b": 4.918, "c": 6.038, "alpha": 77.99, "beta": 73.35, "gamma": 61.12}, "sites": [["Na", "1a", 0, 0, 0], ["Li", "2i", 0.2389, 0.2959, 0.3575], ["C", "2i", 0.4133, 0.3415, 0.74], ["O", "2i", 0.1658, 0.3493, 0.6959], ["O", "2i", 0.3404, 0.9167, 0.2439], ["O", "2i", 0.4074, 0.5943, 0.7669]], "relaxed_in": "r²SCAN", "starting_structure": "a calculated one from the Alexandria database"}, "values": {"magnetic_order": "ferromagnetic", "kind_of_order_is_decided_in_this_method": false, "net_moment_μB_per_formula_unit": 1.0, "magnetisation_T": 0.096, "site_moments_μB": {"O1": 0.1, "O2": 0.1, "O3": 0.13}, "spin_polarisation_at_fermi_level_percent": -100, "whole_band_gap_of_the_insulating_spin_eV": 6.66, "list_of_orders": [{"order": "parallel spins", "energy_meV_per_magnetic_atom": 0}, {"order": "no moments", "energy_meV_per_magnetic_atom": 28}]}, "ground_state": {"method": "r²SCAN", "program": "dft", "energy_above_hull_meV_per_atom": 74}, "notes_on_the_results": {"notes": ["By their coarse meshes of k-points, the list's energies can be several meV off.", "The polarisation is averaged over about 0.1 eV, and is negative since it favours the minority spin.", "The magnetic order is undecided, since a rougher run with opposed spins, which are slight within the atomic spheres, ended near or below parallel spins and wasn't followed up. The values are for the lowest of the other states.", "No state is clearly lower than this one, of those found from eight collinear starts. The list's distances and energies, per O, are from rougher runs with fewer k-points, on the structure relaxed from parallel spins. With the two compared states relaxed and with the full k-points, the best other state lies 28 meV per O higher. One rougher run, whose opposed spins are slight within the atomic spheres, ended 1.1 meV per O above parallel spins, and isn't counted among the other states. So parallel spins may lead by less or not at all.", "The ground state's Fermi level lies about 0.2 eV below a gap of about 5.8 eV, with 1 hole between them for every 11 atoms. It is a half-metal, with its gap in the majority spin. The crystal's carriers and moments are those of holes in its anions' p bands. A functional without exact exchange spreads such holes too far, and so can a hybrid on the same symmetric structure. A real crystal would probably trap them, on single anions or in bonds between two, and not be a magnetic metal."]}}